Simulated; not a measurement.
{"film": "amorphous Si₃N₄", "guest": "Ni", "charge": "0", "method": "Plane-wave PAW DFT in our DFT code, at Γ, in fixed periodic cells with one added atom of the guest. Many starts were proposed by a learned potential, and r²SCAN found every structure here, with a cutoff of 330 eV, coarse grids and a held total spin. Energies are single points at those structures, with a free spin and the program's search for lower electronic states, in r²SCAN, r²SCAN+rVV10 and PBEsol at 570 eV, and in HSE06 and DD-PBE0 at 510 eV. (The cutoffs are smooth, and the program's warnings quote their upper ends, 10% higher.) Another method may prefer another site, spin or path than r²SCAN's. DD-PBE0 is PBE0 with 1/ε∞ of exact exchange, here 0.24. A full shell with a wide gap was tested for a magnetic state only in r²SCAN. There is no spin–orbit coupling, and no thermal or zero-point term. A cell's highest filled and lowest empty Kohn–Sham levels are given where they lie at the guest, shifted for its images, which can put them outside the gap.", "cells": "The film is modelled by 6 periodic cells, with no surface, which were chosen from 32 for a low energy, a wide gap and few dangling bonds. First learned NEP potentials quenched them from the melt at a median rate of about 20 K/ps and a chosen density, with springs against gas molecules, and the learned PET-MAD-S 1.6 annealed those. r²SCAN, in an earlier build of our DFT code, then aged each by keeping whichever of over 100 local disturbances lowered it, and r²SCAN+rVV10 relaxed it to zero stress. This record uses 4 of them.", "check_against_measurements": "This film and charge haven't been checked. In the method's main check, which it missed, singly charged ions' barriers in SiO₂ and As₂Se₃ were about a quarter too low. Six looser comparisons were from 56% too low to 31% too high, and four disputed or doubtful measurements were missed by factors of 2 to 9.", "known_errors": "Cells' barriers scatter by a median 21% of their mean. A missed chain leaves a barrier too high, and a missed site too low. Searched twice as hard from another seed, 11 barriers under 2.8 eV moved by a mean of 7% (37% at worst). Higher ones are usually too high: 11 moved by a mean of 12% (39% at worst), mostly downwards. The RPA, at r²SCAN's structures, differed from 113 full shells' barriers by a mean of 4%, and VASP's r²SCAN from 14 barriers by 1%. In cells four times as large, 9 barriers at charge +1 moved by a mean of 1.4%, and 3 other saddles weren't found again. Real films have rarer and deeper traps, and other defects, than a few small cells do.", "film_alone": {"atoms_in_a_cell": {"N": 64, "Si": 48}, "density_g_per_cm3": 3.08, "r²SCAN_permittivity_at_Γ_as_a_median_of_three_cells": {"static": 8.44, "optical": 4.11}, "gap_at_Γ_eV": {"r²SCAN": 3.44, "r²SCAN+rVV10": 3.4, "PBEsol": 2.91, "HSE06": 4.31, "DD-PBE0": 4.98}, "flaws_summed_over_these_cells": {"N with 4 bonds": 14, "N with 2 bonds": 8, "Si with 5 bonds": 6}}, "definitions": "A cell's barrier is the highest top on the lowest chain of hops found that takes the guest from its lowest site to a site at least 10 Å away, and counts from the lowest site. The search, in r²SCAN, pulled the guest from the low sites in many directions, ran elastic bands between some of them, converged the saddles that mattered, and relaxed to both sides of each. The other methods were run only at the first site and r²SCAN's one or two highest tops, so they can miss their own highest. It's that atom's own barrier, with no field and no other defect. The charge is the whole cell's, and the barrier has no correction for its images. The film's strain energy is that of its atoms as they stand, with the guest taken away, over the untouched film. Its lasting change compares the last site with the first, each emptied and relaxed. Two of the film's atoms count as bonded up to 0.33 Å over their covalent radii's sum, unless both are Si, Ge, B or P and they share two or more N, O or C neighbours. A bond is listed as broken or made only if their distance also changes by over 0.5 Å, and a metal's contacts with metals, Si or Ge aren't listed.", "this_charge's_mean_energy_over_the_stablest_at_mid-gap_eV": {"r²SCAN": 0.0, "HSE06": 0.22}, "mean_barrier_eV": {"r²SCAN": 2.5, "r²SCAN+rVV10": 2.51, "PBEsol": 2.26, "HSE06": 2.48, "DD-PBE0": 2.47}, "methods_spread_percent_of_r²SCAN's": 10, "methods_agree_on_the_cells'_order": false, "rates": {"about": "log₁₀ of the rate a second of such a move, from each method's mean barrier, with an assumed prefactor of 10¹³ a second, no field, and the film and the charge unchanged. An error of 0.2 eV is 1.5 powers of ten at 400 °C.", "100 °C": {"r²SCAN": -20.8, "r²SCAN+rVV10": -20.9, "PBEsol": -17.5, "HSE06": -20.5, "DD-PBE0": -20.4, "r²SCAN's_slowest_and_fastest_cells": [-28.9, -17.4]}, "400 °C": {"r²SCAN": -5.7, "r²SCAN+rVV10": -5.8, "PBEsol": -3.9, "HSE06": -5.6, "DD-PBE0": -5.5, "r²SCAN's_slowest_and_fastest_cells": [-10.2, -3.9]}}, "by_cell": {"cell 1": {"search": "150 pulls and 11 bands met 67 sites and 8 converged saddles, in 4,607 force calls, of which the last 3,888 gained little or nothing.", "barrier_eV": {"r²SCAN": 2.25, "r²SCAN+rVV10": 2.26, "PBEsol": 1.88, "HSE06": 2.16, "DD-PBE0": 2.16}, "r²SCAN": {"lowest_site": {"film's_bonds_changed": {"broken": {"Si–N": 1}}, "neighbours_Å": "N 2.07, N 2.22, Si 2.32, N 2.46, N 2.54", "guest's_Bader_charge_e": 0.63, "cell's_moment_μB": 2.0, "guest's_Hirshfeld_moment_μB": 1.47, "highest_filled_level": {"over_the_film's_valence_edge_eV": 0.21, "share_on_the_guest": 0.27}, "lowest_empty_level": {"over_the_film's_valence_edge_eV": 1.6, "share_on_the_guest": 0.65}, "film's_strain_energy_eV": 2.73, "atoms_within_3.6_Å_of_the_guest_xyz": "N 0.25 1.77 1.06; N 1.24 1.22 -1.38; Si -2.22 0.62 -0.26; N 0.51 -0.61 2.32; N 1.89 -1.69 0.12; Si 1.32 0.92 2.22; Si 0.99 2.62 -0.30; Si 1.01 -2.13 1.62; N -1.80 1.73 -1.51; N -0.49 -2.83 1.17; Si -1.32 2.09 1.94; Si 0.90 0.82 -3.10; N 2.86 0.44 1.67; N -2.69 1.90 0.95; N -0.70 0.27 -3.43; Si 3.39 -0.87 0.57; N -1.94 -2.65 -1.41"}, "highest_top": {"distance_from_the_lowest_site_Å": 5.3, "film's_bonds_changed_since_then": "none", "neighbours_Å": "N 1.96, N 2.10, Si 2.20, N 2.36", "guest's_Bader_charge_e": 0.55, "cell's_moment_μB": 2.0, "guest's_Hirshfeld_moment_μB": 0.9, "lowest_empty_level": {"over_the_film's_valence_edge_eV": 1.26, "share_on_the_guest": 0.8}, "film's_strain_energy_eV": 2.42, "atoms_within_3.6_Å_of_the_guest_xyz": "N -0.23 -0.42 1.90; N 0.86 -0.68 -1.80; Si -0.78 0.18 -2.05; N -0.08 1.72 -1.62; Si 2.35 -0.54 -0.89; Si 1.25 -1.40 1.88; N 1.98 -1.76 0.32; N -2.40 0.19 -1.19; Si 1.48 2.27 -0.90; N 2.64 1.10 -0.30; Si -1.81 -1.23 2.17; Si -2.71 -1.46 -0.77; N -1.46 -2.32 -1.61; Si -0.94 0.90 2.95; N -1.20 2.36 2.06; N -2.67 -1.89 0.87"}, "hops": [{"top_eV": 0.87, "top_is": "the highest point of a pull or a band, as no saddle converged", "neighbours_at_the_top_Å": "N 1.98, N 2.11, Si 2.27", "next_site_eV": 0.71, "neighbours_there_Å": "N 2.15, N 2.19, N 2.20, Si 2.20, N 2.49, Si 2.52, Si 2.52", "guest_moves_Å": 1.9, "film's_largest_move_Å": 0.2}, {"top_eV": 1.04, "neighbours_at_the_top_Å": "N 2.02, N 2.04, Si 2.18, N 2.39, Si 2.41", "next_site_eV": 0.82, "neighbours_there_Å": "N 1.93, N 2.04, N 2.18, Si 2.25, N 2.41", "guest_moves_Å": 1.4, "film's_largest_move_Å": 0.2}, {"top_eV": 2.25, "neighbours_at_the_top_Å": "N 1.96, N 2.10, Si 2.20, N 2.36", "next_site_eV": 0.57, "neighbours_there_Å": "N 2.00, N 2.06, N 2.11", "guest_moves_Å": 5.9, "film's_largest_move_Å": 0.2, "lesser_sites_passed": 3}, {"top_eV": 1.71, "neighbours_at_the_top_Å": "N 2.01, N 2.08, N 2.31, N 2.39, Si 2.46, Si 2.67", "next_site_eV": 1.52, "neighbours_there_Å": "N 1.99, N 2.00, N 2.09, N 2.31, Si 2.41, Si 2.50", "guest_moves_Å": 3.3, "film's_largest_move_Å": 0.2, "lesser_sites_passed": 1}], "film's_bonds_changed_at_the_end": "none", "lasting_change_in_the_film_eV": 0.0}}, "cell 2": {"search": "348 pulls and 21 bands met 71 sites and 16 converged saddles, in 8,137 force calls, of which the last 3,826 gained little or nothing.", "barrier_eV": {"r²SCAN": 2.34, "r²SCAN+rVV10": 2.36, "PBEsol": 2.26, "HSE06": 2.22, "DD-PBE0": 2.23}, "r²SCAN": {"lowest_site": {"film's_bonds_changed": {"broken": {"Si–N": 2}}, "neighbours_Å": "N 1.85, N 2.07, N 2.08, Si 2.13, Si 2.25", "guest's_Bader_charge_e": -0.09, "cell's_moment_μB": 0, "highest_filled_level": {"over_the_film's_valence_edge_eV": 0.08, "share_on_the_guest": 0.43}, "lowest_empty_level": {"over_the_film's_valence_edge_eV": 2.64, "share_on_the_guest": 0.37}, "film's_strain_energy_eV": 3.44, "atoms_within_3.6_Å_of_the_guest_xyz": "N -1.32 1.22 0.43; N 1.62 1.18 -0.53; N 0.36 -2.01 -0.43; Si -1.37 -1.61 -0.30; Si -0.93 0.14 -2.04; Si 1.38 -1.49 -1.85; N 1.48 0.74 2.19; N 0.43 -0.51 -2.91; Si -1.41 2.55 -0.64; N -2.06 -1.16 -1.83; Si -2.30 0.88 1.74; N -1.30 1.79 -2.20; Si 1.47 2.78 -0.04; Si 1.11 -2.84 1.00; Si 3.14 0.51 -0.77; N 0.10 -2.40 2.32; N 2.54 -1.91 1.16; Si 2.79 -0.34 1.89; Si 0.26 0.67 3.41; N -2.31 -2.47 0.87; N -1.43 0.56 3.19; N 3.03 -1.04 -1.56; N -0.08 3.56 -0.26"}, "highest_top": {"distance_from_the_lowest_site_Å": 7.3, "film's_bonds_changed_since_then": {"broken": {"Si–N": 1}, "made": {"Si–N": 2}}, "neighbours_Å": "N 1.75, N 1.98, Si 2.00, Si 2.18", "guest's_Bader_charge_e": -0.16, "cell's_moment_μB": 0, "highest_filled_level": {"over_the_film's_valence_edge_eV": 1.21, "share_on_the_guest": 0.64}, "film's_strain_energy_eV": 2.47, "atoms_within_3.6_Å_of_the_guest_xyz": "N -0.74 -1.58 0.03; N 0.49 1.91 0.26; Si -1.22 1.58 0.11; Si 2.00 0.86 0.13; N 2.12 0.00 -1.43; Si 0.72 -2.46 0.15; N 1.97 0.50 1.88; Si -1.85 -2.06 -1.18; N 2.17 -1.90 0.94; N -2.09 1.72 1.54; N -1.88 2.16 -1.33; N -0.27 0.72 -3.18; Si 1.46 0.85 -2.83; Si 2.15 -1.07 2.46; N -1.14 -1.92 -2.73; Si -0.69 2.29 -2.65"}, "hops": [{"top_eV": 2.01, "neighbours_at_the_top_Å": "N 1.98, Si 2.03, N 2.30, N 2.36, N 2.36, Si 2.47", "next_site_eV": 1.07, "neighbours_there_Å": "N 1.84, N 1.93, Si 2.27", "guest_moves_Å": 3.7, "film's_largest_move_Å": 0.8, "lesser_sites_passed": 4}, {"top_eV": 2.09, "neighbours_at_the_top_Å": "N 2.06, Si 2.07, N 2.10, N 2.23, Si 2.39, N 2.46", "next_site_eV": 0.99, "neighbours_there_Å": "N 1.79, N 2.02, Si 2.18", "guest_moves_Å": 2.9, "film's_largest_move_Å": 0.5}, {"top_eV": 2.34, "neighbours_at_the_top_Å": "N 1.75, N 1.98, Si 2.00, Si 2.18", "next_site_eV": 0.82, "neighbours_there_Å": "N 1.83, N 1.89, Si 2.10, Si 2.32", "guest_moves_Å": 2.7, "film's_largest_move_Å": 0.3, "lesser_sites_passed": 4}, {"top_eV": 1.92, "neighbours_at_the_top_Å": "N 1.96, N 2.12, Si 2.13, Si 2.15, N 2.42, N 2.52, Si 2.55", "next_site_eV": 0.88, "neighbours_there_Å": "N 1.83, N 1.88, Si 2.23, Si 2.24", "guest_moves_Å": 3.7, "film's_largest_move_Å": 0.5, "lesser_sites_passed": 2}, {"top_eV": 2.17, "neighbours_at_the_top_Å": "N 1.97, Si 2.22, N 2.24, N 2.24, N 2.25, Si 2.28, Si 2.52", "next_site_eV": 0.27, "neighbours_there_Å": "N 1.87, N 1.90, Si 2.21, N 2.30", "guest_moves_Å": 4.3, "film's_largest_move_Å": 0.9, "lesser_sites_passed": 2}, {"top_eV": 1.43, "neighbours_at_the_top_Å": "N 1.99, Si 2.17, Si 2.26, N 2.29, N 2.33", "next_site_eV": 0.55, "neighbours_there_Å": "N 1.94, N 2.04, Si 2.27, Si 2.30, N 2.34, N 2.42", "guest_moves_Å": 2.3, "film's_largest_move_Å": 0.2}], "film's_bonds_changed_at_the_end": {"broken": {"Si–N": 1}, "made": {"Si–N": 2}}, "lasting_change_in_the_film_eV": 0.0}}, "cell 3": {"search": "257 pulls and 19 bands met 69 sites and 13 converged saddles, in 5,834 force calls, of which the last 3,948 gained little or nothing.", "barrier_eV": {"r²SCAN": 2.29, "r²SCAN+rVV10": 2.28, "PBEsol": 2.29, "HSE06": 2.29, "DD-PBE0": 2.29}, "r²SCAN": {"lowest_site": {"film's_bonds_changed": "none", "neighbours_Å": "N 1.88, N 1.88, Si 2.19, N 2.25", "guest's_Bader_charge_e": 0.12, "cell's_moment_μB": 0, "highest_filled_level": {"over_the_film's_valence_edge_eV": 0.87, "share_on_the_guest": 0.66}, "film's_strain_energy_eV": 1.78, "atoms_within_3.6_Å_of_the_guest_xyz": "N -0.29 -1.81 -0.39; N 0.34 1.63 0.88; Si -1.61 0.73 1.28; N 1.57 0.85 -1.38; Si 0.60 2.21 -0.73; Si -1.60 -1.96 0.63; Si 1.70 0.99 1.75; N -2.70 -0.68 0.93; N 1.00 -0.17 2.82; Si 0.99 -2.88 -0.02; N 2.96 0.22 0.86; N 1.92 -2.31 1.38; Si 0.76 -1.86 2.66; N -0.86 -2.33 2.23; Si 3.23 0.65 -0.80; N -0.81 2.97 -1.43; N -2.55 2.11 0.79; Si 1.74 0.43 -3.04"}, "highest_top": {"distance_from_the_lowest_site_Å": 7.9, "film's_bonds_changed_since_then": "none", "neighbours_Å": "N 1.93, Si 2.22, Si 2.32, Si 2.82, Si 2.83", "guest's_Bader_charge_e": 0.1, "cell's_moment_μB": 0, "highest_filled_level": {"over_the_film's_valence_edge_eV": 0.98, "share_on_the_guest": 0.9}, "film's_strain_energy_eV": 0.5, "atoms_within_3.6_Å_of_the_guest_xyz": "N -1.50 0.07 -1.21; Si -2.11 0.42 0.55; Si -0.34 1.19 -1.96; N 0.81 -0.03 -2.43; N -1.25 0.97 2.06; N 1.77 1.47 1.37; N 0.88 -2.61 -0.39; Si 1.25 -1.73 -1.85; Si 0.17 1.99 2.01; N 0.42 2.65 -1.34; Si 2.28 0.00 2.23; N 2.85 -1.26 -1.14; N -2.93 -1.16 1.15; Si 1.44 -2.80 1.19; N -0.04 -2.69 2.05; N 0.97 -0.41 3.23; N 2.62 -1.57 1.58; Si -2.62 -0.57 -2.38"}, "hops": [{"top_eV": 1.03, "neighbours_at_the_top_Å": "N 1.84, N 1.93, N 2.25", "next_site_eV": 0.65, "neighbours_there_Å": "N 1.81, N 1.85, Si 2.29", "guest_moves_Å": 1.4, "film's_largest_move_Å": 0.3}, {"top_eV": 1.2, "top_is": "the highest point of a pull or a band, as no saddle converged", "neighbours_at_the_top_Å": "N 1.97, N 2.13, Si 2.25, N 2.50, Si 2.51", "next_site_eV": 0.89, "neighbours_there_Å": "N 1.87, N 1.91, Si 2.23", "guest_moves_Å": 1.7, "film's_largest_move_Å": 0.6, "lesser_sites_passed": 1}, {"top_eV": 1.04, "neighbours_at_the_top_Å": "N 1.94, N 2.03, Si 2.31, N 2.38", "next_site_eV": 0.65, "neighbours_there_Å": "N 1.94, N 2.11, Si 2.24", "guest_moves_Å": 1.3, "film's_largest_move_Å": 0.4}, {"top_eV": 1.97, "neighbours_at_the_top_Å": "N 1.91, N 1.99, N 2.06, Si 2.18, Si 2.25, Si 2.33, Si 2.54", "next_site_eV": 0.68, "neighbours_there_Å": "N 1.85, N 2.03, Si 2.13, N 2.17, Si 2.34", "guest_moves_Å": 4.4, "film's_largest_move_Å": 0.4, "lesser_sites_passed": 4}, {"top_eV": 2.29, "neighbours_at_the_top_Å": "N 1.93, Si 2.22, Si 2.32, Si 2.82, Si 2.83", "next_site_eV": 1.26, "neighbours_there_Å": "N 1.90, N 1.95, Si 2.21", "guest_moves_Å": 3.2, "film's_largest_move_Å": 0.3}, {"top_eV": 2.09, "neighbours_at_the_top_Å": "N 2.05, Si 2.16, N 2.19, N 2.29, N 2.47", "next_site_eV": 1.5, "neighbours_there_Å": "N 1.89, N 1.90, Si 2.21, Si 2.30, N 2.37", "guest_moves_Å": 2.2, "film's_largest_move_Å": 0.2, "lesser_sites_passed": 1}], "film's_bonds_changed_at_the_end": "none", "lasting_change_in_the_film_eV": 0.0}}, "cell 4": {"search": "9 paths that a learned potential proposed, 391 pulls (39 of them drawing together atoms of the film that had lost a bond) and 15 bands met 118 sites and 49 converged saddles, in 11,278 force calls, of which the last 7,184 gained little or nothing.", "barrier_eV": {"r²SCAN": 3.1, "r²SCAN+rVV10": 3.13, "PBEsol": 2.62, "HSE06": 3.23, "DD-PBE0": 3.22}, "r²SCAN": {"lowest_site": {"film's_bonds_changed": {"broken": {"Si–N": 2}, "made": {"Si–N": 1}}, "neighbours_Å": "N 1.99, N 2.02, Si 2.18, N 2.28, N 2.53", "guest's_Bader_charge_e": 0.25, "cell's_moment_μB": 0, "highest_filled_level": {"over_the_film's_valence_edge_eV": 1.0, "share_on_the_guest": 0.73}, "lowest_empty_level": {"over_the_film's_valence_edge_eV": 2.78, "share_on_the_guest": 0.45}, "film's_strain_energy_eV": 2.12, "atoms_within_3.6_Å_of_the_guest_xyz": "N 0.05 -1.01 1.71; N 0.19 1.04 -1.72; Si -1.95 0.95 0.24; N 1.86 1.27 0.34; N 1.11 -2.23 -0.47; Si 1.00 2.35 -0.72; Si 0.38 -2.53 1.07; N -1.43 1.75 1.69; Si 1.24 -0.01 -2.71; N -2.15 2.16 -0.98; Si -1.27 1.82 -2.42; Si 0.88 -0.56 3.12; Si 0.37 -2.77 -1.93; Si 2.21 1.78 1.92; N 2.83 0.02 -2.00; N -0.03 3.52 0.01; Si 3.16 1.27 -0.88; N 0.62 -1.59 -3.13; N -3.56 0.24 0.42"}, "highest_top": {"distance_from_the_lowest_site_Å": 7.1, "film's_bonds_changed_since_then": {"broken": {"Si–N": 2}, "made": {"Si–N": 3}}, "neighbours_Å": "N 1.89, N 1.95, Si 2.08, Si 2.09, N 2.25", "guest's_Bader_charge_e": -0.21, "cell's_moment_μB": 0, "highest_filled_level": {"over_the_film's_valence_edge_eV": 0.51, "share_on_the_guest": 0.67}, "lowest_empty_level": {"over_the_film's_valence_edge_eV": 2.94, "share_on_the_guest": 0.23}, "film's_strain_energy_eV": 1.89, "atoms_within_3.6_Å_of_the_guest_xyz": "N 0.24 -0.38 -1.83; N -1.59 -0.05 1.13; Si 0.10 0.11 2.07; Si -0.71 1.44 -1.33; N 1.85 0.35 1.22; Si 0.45 -2.03 -1.38; N 0.19 -1.60 2.01; Si 2.68 -0.13 -0.24; Si -1.45 -1.75 1.50; N -2.41 0.98 -1.31; N 2.28 -1.80 -0.86; Si -3.05 0.32 0.21; N -0.50 2.98 -0.54; N -1.78 -2.70 0.10; Si 1.42 0.52 -2.91; N 2.74 0.88 -1.68; N 0.12 1.83 -2.81; N 0.60 -3.36 -0.28"}, "hops": [{"top_eV": 2.87, "neighbours_at_the_top_Å": "N 1.92, Si 2.23, N 2.45, Si 2.54", "next_site_eV": 0.44, "neighbours_there_Å": "N 1.89, N 1.91, Si 2.24, Si 2.30", "guest_moves_Å": 6.6, "film's_largest_move_Å": 1.2, "lesser_sites_passed": 8}, {"top_eV": 3.1, "neighbours_at_the_top_Å": "N 1.89, N 1.95, Si 2.08, Si 2.09, N 2.25", "next_site_eV": 1.18, "neighbours_there_Å": "N 1.86, N 1.95, Si 2.05, Si 2.72", "guest_moves_Å": 6.6, "film's_largest_move_Å": 0.6, "lesser_sites_passed": 10}, {"top_eV": 2.73, "neighbours_at_the_top_Å": "N 2.10, N 2.12, Si 2.12, Si 2.21, N 2.34, Si 2.43, N 2.53", "next_site_eV": 1.43, "neighbours_there_Å": "N 1.89, N 1.96, N 2.11, Si 2.12, Si 2.36", "guest_moves_Å": 3.3, "film's_largest_move_Å": 1.4, "lesser_sites_passed": 4}, {"top_eV": 2.81, "neighbours_at_the_top_Å": "N 1.91, N 1.92, N 1.99, Si 1.99, Si 2.27", "next_site_eV": 1.43, "neighbours_there_Å": "N 1.90, N 1.93, N 1.98, Si 2.02, Si 2.35", "guest_moves_Å": 1.5, "film's_largest_move_Å": 1.6, "lesser_sites_passed": 2}, {"top_eV": 2.5, "neighbours_at_the_top_Å": "N 1.93, N 1.94, N 1.94, Si 1.97", "next_site_eV": 0.52, "neighbours_there_Å": "N 1.90, N 1.98, Si 2.05, N 2.17, N 2.50", "guest_moves_Å": 2.0, "film's_largest_move_Å": 1.2, "lesser_sites_passed": 1}, {"top_eV": 2.03, "neighbours_at_the_top_Å": "N 1.96, Si 2.07, N 2.14, Si 2.29, N 2.34, N 2.40", "next_site_eV": 1.76, "neighbours_there_Å": "N 1.95, N 1.96, Si 2.14, Si 2.84", "guest_moves_Å": 1.8, "film's_largest_move_Å": 1.2, "lesser_sites_passed": 1}], "film's_bonds_changed_at_the_end": {"broken": {"Si–N": 2}, "made": {"Si–N": 2}}, "lasting_change_in_the_film_eV": 0.07}}}, "doubts": ["Some of these results are doubtful; see the notes after them."], "notes_on_the_results": {"doubts": ["At the highest top in cell 1, in r²SCAN, r²SCAN+rVV10, HSE06 and DD-PBE0, much of the spin lies in the film, away from the guest.", "At the highest top in cell 1, the state in PBEsol has a moment of about 0 μB, but the structure was found with 2.", "At the lowest site in cell 1, the guest binds to or undoes a flaw of the cell's own (N with 4 bonds), which may hold some of the charge, and may be rarer in a real film.", "At the lowest site in cell 2, the guest binds to or undoes a flaw of the cell's own (N with 2 bonds, N with 4 bonds), which may hold some of the charge, and may be rarer in a real film.", "At the lowest site in cell 3, the guest binds to or undoes a flaw of the cell's own (N with 2 bonds), which may hold some of the charge, and may be rarer in a real film.", "At the lowest site in cell 4, the guest binds to or undoes a flaw of the cell's own (N with 2 bonds, N with 4 bonds), which may hold some of the charge, and may be rarer in a real film."]}, "run_times": ["further relaxations at one charge, in r²SCAN at the searches' cutoff, in our DFT code, 4 runs (113 atoms): 54 to 154 s each on one H200.", "a stretch of the search for hops, in r²SCAN at the searches' cutoff, in our DFT code, 5 runs (113 atoms): 325 to 1,014 s each on one H200.", "bands that could complete a lower chain, in r²SCAN at the searches' cutoff, in our DFT code, 4 runs (113 atoms): 24 to 69 s each on one H100.", "single points in r²SCAN, with the search for lower states, in our DFT code, 13 runs (112 to 113 atoms): 50 to 603 s each on 8 vCPUs (AMD EPYC).", "single points in r²SCAN, then r²SCAN+rVV10, then PBEsol, with the search for lower states, in our DFT code, 9 runs (113 atoms): 114 to 291 s each on 8 vCPUs (AMD EPYC).", "single points in HSE06, then DD-PBE0, with the search for lower states, in our DFT code, 9 runs (113 atoms): 24 to 33 s each on one H200.", "relaxations of the film with the guest taken out, in r²SCAN at the searches' cutoff, in our DFT code, 4 runs (112 atoms): 81 to 235 s each on 4 vCPUs (AMD EPYC).", "searches for saddles and their ends with a learned potential, and not DFT, 2 runs (113 atoms): 366 to 518 s each on one shared H100.", "saddles from proposed paths, in r²SCAN at the searches' cutoff, in our DFT code (113 atoms): 122 s on one H200."]}